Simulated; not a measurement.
{"formula": "RaLuFe4O7", "space_group": "P1", "property": "band gap", "method": {"name": "HSE06, without phonons or spin–orbit coupling, but for the values that name the coupling", "program": "dft", "known_error": "In our tests on 44 magnetic insulators of 3d metals, HSE06 missed the measured gap, mostly an edge of absorption, by 0.7 eV on average, and was usually too wide."}, "notes": ["Whether the gap is direct is judged in the zone of the magnetic cell, which is twice as large as the crystal's primitive cell and folds its bands.", "That is with the moments along c, and is only an estimate, since a magnet's band edges may be other states in the two methods.", "The remaining notes are on the crystal's structure and ground state.", "Nearly all the compounds of Ra from which the hull is built are copies of like elements' compounds, so a missing competing phase is likelier than usual.", "r²SCAN+U can choose the wrong magnetic order, or give one to a crystal that really has none.", "With a U, an order of the d orbitals can distort a crystal far more than it really does."], "caution": "The crystal's structure or ground state is in some doubt; see the notes after the results.", "structure": {"cell": {"a": 6.268, "b": 6.319, "c": 6.358, "alpha": 60.44, "beta": 60.57, "gamma": 89.8}, "sites": [["Ra", "1a", 0, 0, 0], ["Lu", "1a", 0.2427, 0.7546, 0.4971], ["Fe", "1a", 0.1032, 0.378, 0.277], ["Fe", "1a", 0.6191, 0.3618, 0.747], ["Fe", "1a", 0.6221, 0.8861, 0.7459], ["Fe", "1a", 0.628, 0.3737, 0.2383], ["O", "1a", 0.0099, 0.009, 0.5308], ["O", "1a", 0.461, 0.9925, 0.0129], ["O", "1a", 0.4627, 0.4712, 0.503], ["O", "1a", 0.4954, 0.4948, 0.0028], ["O", "1a", 0.5466, 0.0094, 0.4415], ["O", "1a", 0.9807, 0.5636, 0.4622], ["O", "1a", 0.9931, 0.5147, 0.9912]], "relaxed_in": "r²SCAN+U (U = 2.5 eV on Fe)", "starting_structure": "a guess, made by putting other elements into another crystal's structure, with its cell estimated from like compounds, by learned potentials and a fit to DFT's volumes"}, "values": {"band_gap_eV": 2.11, "gap_type": "indirect", "least_direct_gap_eV": 2.18, "band_gap_with_spin_orbit_eV": 2.11, "sizes_of_the_largest_moments_within_atomic_spheres_μB": {"Fe": 3.77, "O": 0.21}}, "ground_state": {"method": "r²SCAN+U", "program": "dft", "energy_above_hull_meV_per_atom": 31, "band_gap_eV": 1.57, "band_gap_with_spin_orbit_eV": 1.56, "magnetic_order": "antiferromagnetic"}, "notes_on_the_results": {"notes": ["Spin–orbit coupling doesn't change the gap in r²SCAN+U on this structure, and so is taken not to change HSE06's.", "The remaining notes are on the crystal's structure and ground state.", "The crystal's relaxation began in space group I-4 with 13 atoms in the primitive cell, and didn't keep that symmetry.", "The lowest calculated mixture of competing phases rests on the fitted energy of Fe, with which that metal's compounds are usually off by 0.1 eV for each of its atoms, and seldom by over 0.3. Alloys and other metal-rich compounds of Fe are left out in r²SCAN+U, and one of them might lower the mixture."]}, "run_times": {"this_property": ["HSE06 single point with band energies (26 atoms, 12 k-points, bands at 2 k-points, spin-polarised): 34 s on 32 vCPUs (AMD EPYC)."]}}